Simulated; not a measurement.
{"formula": "LiGaW2O8", "space_group": "P2/c", "property": "spin–orbit splittings at the band edges", "method": {"name": "r²SCAN with spin–orbit coupling", "program": "dft", "known_error": "In our tests on 11 semiconductors with no atom heavier than tellurium, r²SCAN's split-off energies were typically 5% under the measured ones (in Carrier and Wei, arXiv:cond-mat/0403409), while its gaps are usually too narrow, and its spin splittings have had only one test against measurement (Sakano et al., arXiv:1205.3005)."}, "notes": ["The bands, and so the gap, were made self-consistent with spin–orbit coupling, with no atom moved.", "The crystal has an inversion, which with time reversal keeps every level twofold, so no band's spins are split.", "Coordinates of k are in the reciprocal axes of the conventional cell.", "The remaining notes are on the crystal's structure and ground state.", "A real form can lie above another if it is made at high pressure or temperature. DFT can also misrank two forms, as r²SCAN puts rutile above anatase, and hcp Co above bcc.", "In a wide-gap oxide of Ti, V, Nb, Ta, Mo or W, the gap in r²SCAN is typically 0 to 15% below the measured edge of absorption, by our tests."], "caution": "The crystal's structure or ground state is in some doubt; see the notes after the results.", "structure": {"cell": {"a": 9.3, "b": 5.665, "c": 4.884, "beta": 90.41}, "sites": [["Li", "2e", 0, 0.16, 0.25], ["Ga", "2f", 0.5, 0.1681, 0.25], ["W", "4g", 0.2498, 0.316, 0.7429], ["O", "4g", 0.1278, 0.1203, 0.6007], ["O", "4g", 0.1524, 0.4005, 0.0589], ["O", "4g", 0.3698, 0.3799, 0.426], ["O", "4g", 0.3861, 0.1186, 0.9105]], "relaxed_in": "r²SCAN", "starting_structure": "a calculated one from the Materials Project"}, "values": {"r²SCAN_gap_without_the_coupling_eV": 3.63, "r²SCAN_gap_with_the_coupling_eV": 3.61, "valence_top_at": "near k = (0.17, 0, −0.04)", "conduction_bottom_at": "near k = (0.08, 0.5, 0)", "valence_spin_splitting_meV": 0, "valence_spin_splitting_coefficient_α_eV_Å": 0, "conduction_spin_splitting_meV": 0, "conduction_spin_splitting_coefficient_α_eV_Å": 0}, "ground_state": {"method": "r²SCAN", "program": "dft", "energy_above_hull_meV_per_atom": 7, "magnetic_order": "none"}, "notes_on_the_results": {"notes": ["Without the coupling, neither edge is a threefold level that lies clear of the other bands, so no split-off energy is given.", "The remaining notes are on the crystal's structure and ground state.", "The crystal lies 7 meV per atom above another structure of this formula, one built by analogy with a form of LiInW₂O₈, in space group C2/c."]}, "run_times": {"this_property": ["r²SCAN+SOC single point with band energies (24 atoms, 36 k-points, with a search for the band edges over many further k-points): 21 s on 16 vCPUs (AMD EPYC)."]}}